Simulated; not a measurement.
{"formula": "Ru(CO)6(BF4)2", "space_group": "I4/m", "property": "Bader charges", "method": {"name": "r²SCAN+rVV10, with Bader's analysis of the density", "program": "our DFT code", "known_error": "In our tests on over 100 crystals, our DFT code's and VASP's mean charges of an element differed by 0.01 e in the median, and by about 0.3 e at most, in perchlorates, where our DFT code's match a calculation with all the electrons."}, "notes": ["A Bader charge is not an oxidation state: in a salt it's usually smaller, and in an alloy it also counts how the atoms share the space.", "Our own script averages the atoms' charges, and gives any maximum of the density on a bond between two like atoms of a non-metal or metalloid to those atoms.", "The remaining notes are on the crystal's structure and ground state.", "In a crystal of molecules, the gap in r²SCAN+rVV10 was typically 35 to 45% narrower than by G₀W₀ in our tests."], "values": {"mean_charges_e": {"Ru": 1.17, "B": 2.52, "C": 1.22, "O": -1.1, "F": -0.86}, "mean_basin_volumes_Å3": {"Ru": 12.0, "B": 1.0, "C": 7.9, "O": 17.7, "F": 14.9}}, "structure": {"cell": {"a": 7.291, "c": 10.818}, "sites": [["Ru", "2a", 0, 0, 0], ["B", "4d", 0, 0.5, 0.25], ["C", "4e", 0, 0, 0.1855], ["C", "8h", 0.1502, 0.2299, 0], ["O", "4e", 0, 0, 0.2892], ["O", "8h", 0.2354, 0.358, 0], ["F", "16i", 0.0851, 0.6322, 0.1755]], "relaxed_in": "r²SCAN+rVV10", "starting_structure": "a calculated one from the Materials Cloud three-dimensional crystals database, as copied in the data set Massive Atomic Diversity"}, "ground_state": {"method": "r²SCAN+rVV10", "program": "our DFT code", "energy_above_hull_meV_per_atom": 47, "magnetic_order": "none"}, "run_times": {"this_property": ["Our DFT code, r²SCAN+rVV10 single point with Bader charges (23 atoms, 5×5×5 k-mesh): 13 s on 16 vCPUs (AMD EPYC)."]}}